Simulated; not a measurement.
{"formula": "ZrTaPd4", "space_group": "Cmmm", "property": "relaxed structure and formation energy", "method": {"name": "r²SCAN", "program": "dft", "known_error": "On alloys and other crystals with few anions or none in our tests, it missed measured formation enthalpies by 0.05 eV per atom and volumes by 1.5% on average. Its competing phases and elements may have used any of our builds. Put on one zero, their energies agreed within 0.13 meV per atom in nine of ten, but about one magnetic run in fifty ended in another state."}, "notes": ["A learned potential took the relaxation's first steps, and DFT finished it. No distortion of lower symmetry was looked for, except any that an order of spins or orbitals brings, so the crystal may be unstable against one.", "The values with spin–orbit coupling rest on a further run, with no atom moved. All the others leave it out.", "The hull is built from a list of measured and predicted phases of these elements, in the same method. Most of those were relaxed by a learned potential and then loosely by DFT, which in a few left the potential's cell as it was.", "In our tests the cohesive energies of 22 transition metals missed by 0.4 eV per atom on average, and a compound carries its elements' errors in proportion.", "The states at the Fermi level are averaged over about 0.1 eV.", "A label such as Pd1 counts that element's sites, in the structure's order.", "The formation energy is relative to ω-Zr (lower in r²SCAN than its usual form), bcc Ta and fcc Pd (ferromagnetic in r²SCAN, unlike the real metal; the moments lower that metal by about 10 meV per Pd atom).", "Our list of phases has no other structure of this formula, so none was compared."], "structure": {"cell": {"a": 4.806, "b": 8.547, "c": 4.8}, "sites": [["Zr", "2a", 0, 0, 0], ["Ta", "2c", 0.5, 0, 0.5], ["Pd", "4i", 0, 0.3399, 0], ["Pd", "4j", 0, 0.1644, 0.5]], "relaxed_in": "r²SCAN", "before_relaxation": {"source": "a calculated one from the Alexandria database", "space_group": "C2/m", "cell": {"a": 4.832, "b": 8.623, "c": 4.84, "beta": 90.96}, "sites": [["Zr", "2a", 0, 0, 0], ["Ta", "2d", 0, 0.5, 0.5], ["Pd", "4g", 0, 0.3401, 0], ["Pd", "4h", 0, 0.1641, 0.5]]}}, "values": {"formation_energy_eV_per_atom": -0.626, "energy_above_hull_meV_per_atom": 63, "cohesive_energy_eV_per_atom": 5.63, "band_gap_eV": 0.0, "states_at_fermi_level_per_eV_per_atom": 0.33, "unenhanced_sommerfeld_coefficient_mJ_per_K2_per_mol_of_atoms": 0.77, "density_g_per_cm3": 11.75, "volume_Å3_per_atom": 16.43, "magnetic_order": "none", "formation_energy_with_spin_orbit_eV_per_atom": -0.626, "band_gap_with_spin_orbit_eV": 0.0, "states_at_fermi_level_with_spin_orbit_per_eV_per_atom": 0.33, "dimensions_of_bonding": 3, "is_polar": false, "nearest_neighbours_Å": {"Pd–Pd": 2.74, "Ta–Pd": 2.76, "Zr–Pd": 2.77}, "neighbours": {"Zr": "10 Pd (4 at 2.77, 4 at 2.78 and 2 at 2.91 Å) and 4 Ta at 3.40 Å", "Ta": "10 Pd (4 at 2.76, 4 at 2.78 and 2 at 2.87 Å) and 4 Zr at 3.40 Å", "Pd1": "5 Pd (1 at 2.74, 2 at 2.83 and 2 at 2.85 Å), 2 Ta at 2.76 Å and 3 Zr (2 at 2.77 and 1 at 2.91 Å)", "Pd2": "2 Zr at 2.78 Å, 3 Ta (2 at 2.78 and 1 at 2.87 Å) and 5 Pd (3 at 2.81 and 2 at 2.83 Å)"}, "lowest_mixture_of_other_formulas": [{"formula": "ZrPd3", "space_group": "P6_3/mmc", "share_of_atoms": 0.667, "formation_energy_eV_per_atom": -0.847, "structure_is_from": "the Materials Project"}, {"formula": "TaPd", "space_group": "P4/nmm", "share_of_atoms": 0.333, "formation_energy_eV_per_atom": -0.374, "structure_is_from": "the Materials Project"}], "energy_above_that_mixture_meV_per_atom": 63}, "notes_on_the_results": {"notes": ["The crystal's relaxation began in space group C2/m with 6 atoms in the primitive cell, and ended within 0.03 Å of the higher symmetry of space group Cmmm.", "No lower state came from starting with parallel or opposed spins."]}, "run_times": {"relaxation_and_ground_state": ["The learned potential PET-MAD, first guess at the structure, which DFT may not use (6 atoms): 18 s on 4 vCPUs (AMD EPYC).", "r²SCAN single point, 10 runs: from 8 s (6 atoms, 320 k-points, light settings) to 26 s (12 atoms, 160 k-points, spin-polarised, light settings) on 4 vCPUs (AMD EPYC), summing to 2.5 min.", "r²SCAN single point, 2 runs (12 atoms, 192 k-points, spin-polarised, light settings): 11 to 13 s each on 16 vCPUs (AMD EPYC).", "r²SCAN relaxation (6 atoms, 448 k-points, 5 steps): 9 s on 16 vCPUs (AMD EPYC).", "r²SCAN single point with band energies (6 atoms, 448 k-points, bands at 335 k-points): 5 s on 16 vCPUs (AMD EPYC).", "r²SCAN single point with density of states (6 atoms, 216 k-points, 1,728-point k-mesh for the density of states): 20 s on 4 vCPUs (AMD EPYC).", "r²SCAN+SOC single point with density of states (6 atoms, 216 k-points, 1,728-point k-mesh for the density of states): 15 s on 16 vCPUs (AMD EPYC).", "Together these used 26 vCPU-minutes."]}}